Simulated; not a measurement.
{"title": "GaCl₃(g) → GaCl₂* + Cl*, at two top atoms that face each other across a trough (bare In and bare P) on InP(110)", "sort": "dissociative adsorption", "process": "epitaxy on InP from the vapour, or its doping, pretreatment or contamination", "equation": "GaCl₃(g) → GaCl₂* + Cl*", "surface": "InP(110): unreconstructed, and the face of cleavage rather than the usual one of growth. It is clean. The site is two top atoms that face each other across a trough (In and P), which are bare. In the equation, * marks a group on the surface.", "molecules": ["gallium trichloride"], "series": [{"series": "dissociative adsorption, as the reaction changes (crystal: InP; face: (110); cover of the other sites: none; at two top atoms that face each other across a trough (bare In and bare P))", "what_changes": "the reaction", "here": "GaCl₃(g) → GaCl₂* + Cl*"}, {"series": "dissociative adsorption, as the site changes (reaction: GaCl₃(g) → GaCl₂* + Cl*; crystal: InP; face: (110); cover of the other sites: none)", "what_changes": "the site", "here": "at two top atoms that face each other across a trough (bare In and bare P)"}, {"series": "dissociative adsorption, as the crystal changes (reaction: GaCl₃(g) → GaCl₂* + Cl*; face: (110); cover of the other sites: none; site: two top atoms that face each other across a trough)", "what_changes": "the crystal", "here": "InP, at two top atoms that face each other across a trough (bare In and bare P)"}], "method": {"slab": "The slab has 5 atomic layers, and was built at the bulk's r²SCAN+rVV10 lattice constants. Its lowest layer is held, as is the underside's ending of H. The top's reconstruction and cover were chosen, and weren't tested against others. For this record DFT relaxed all but the 24 held atoms of the slab's 72 (In₃₀P₃₀H₁₂), in a periodic cell of 12.49 by 11.77 Å at 90° (1.47 nm²) that is 25 Å high.", "dft": "Plane-wave PAW DFT in our DFT code, with a cutoff of 510 eV (around which the plane waves fade out), a 2×2 mesh of k-points shifted from Γ by 0.5 and 0.5 of a step, Gaussian smearing of 0.02 eV and a dipole correction. Each gas is one molecule in a box, at the same cutoff. Structures were converged on r²SCAN+rVV10's own forces, to 0.03 eV/Å unless a doubt says otherwise, by our optimiser, in which a learned potential only chooses the next point. Each energy is then a single point with a search for lower electronic states, magnetic ones included. The values in HSE06-D3(BJ), rev-vdW-DF2, RPBE and ωB97M-V are such single points on r²SCAN+rVV10's structures, and not those methods' own minima or saddles. RPBE has no dispersion term, so can put a state that dispersion binds, as it does a large adsorbed molecule, far too high.", "search": "Paths were searched with the potential PET-MAD (PET-MAD-S 1.6, learned from r²SCAN without spin), with D3(BJ) added. From 2 choices of reacting atoms it relaxed 80 poses with the bonds half made, tried to climb from 16 of them to saddles, and drove the bonds from 26 other starts, and found 23 paths, repeats included. The choices were of these sorts: GaCl₂ goes to the In atom and Cl to the P atom; GaCl₂ goes to the P atom and Cl to the In atom. One of the lowest paths was then tried in DFT. A lower path, or another reaction altogether, may exist. Any barrier between the gas and the path's start wasn't searched for in DFT.", "zero_point_terms": "They are harmonic, from the vibrations of 12 atoms at and around the reacting bonds, with all the others held. Each is for r²SCAN+rVV10's own states, and needn't suit a method whose value is between others."}, "known_errors": ["This sort of step missed our check against measurements. Against 3 measured activation energies of hydrides' and HCl's sticking on Si(001) and Ge(001), with zero-point terms added and the lowest of our mechanisms for each, r²SCAN+rVV10 was off by 0.33 eV on average (98% of their mean size), and too low in each. On the same structures the error was 0.26 eV (77%) in HSE06-D3(BJ), 0.21 eV (62%) in rev-vdW-DF2, 0.19 eV (57%) in RPBE. An apparent activation energy of sticking is only a rough measure of the saddle's energy from the gas.", "In 94 random steps of this kind, a second search with two to four times the tries found a path more than 0.1 eV lower, or one with no barrier, in 6, where barriers averaged 1.0 eV. Six slower ones hadn't ended, and neither search can find a mechanism that wasn't among its routes.", "On our structures, mostly of non-metals, VASP's single points repeated 133 of r²SCAN+rVV10's barriers to 0.008 eV on average (1% of their mean size), and 159 reaction energies to 0.012 eV (1%). A finer k-mesh moved such values by under 0.01 eV on average (under 1%), and by 0.17 eV at most.", "Energies are electronic ones, extrapolated to no smearing, with no zero-point, thermal or entropy terms and no spin–orbit coupling. They hold for this slab and coverage, and the slab's size wasn't varied for this case."], "reacting_bonds": {"site_and_mechanism": "GaCl₂ goes to the P atom and Cl to the In atom", "bonds_to_form": ["Ga73–P10", "Cl74–In8"], "bonds_to_break": ["Ga73–Cl74"]}, "outcome": "No saddle was found, and the barrier is unknown. The atoms were dragged into the product's bonding, and fell out of it when they were let go.", "values": [{"quantity": "barrier", "definition": "No saddle was found, in r²SCAN+rVV10. The other methods didn't test that.", "eV": null}, {"quantity": "adsorption energy", "definition": "The energy of the path's start less that of the reactants apart. It's negative where the gas binds, before it reacts. Only places near the reacting sites were searched.", "eV": {"r²SCAN+rVV10": -2.54, "HSE06-D3(BJ)": -2.71, "rev-vdW-DF2": -2.25, "RPBE": -1.28, "ωB97M-V": -2.54}, "agreement": "The slab's 4 methods with dispersion agree on the sign, and span 0.46 eV, or 18% of r²SCAN+rVV10's value. RPBE, without dispersion, has the same sign as r²SCAN+rVV10.", "zero_point_term_to_add_eV": {"r²SCAN+rVV10": 0.03}}, {"quantity": "reaction energy to the lowest product found"}], "states": {"about": "All of these are r²SCAN+rVV10's, unless a key names another method. An atom's number is its place in the cell, and a bonded neighbour is any atom within about 1.3 times the sum of the covalent radii, which at a saddle can be a mere contact. Energies count from the surface before the step, with any arriving gas far away. A slab's gap and edges are those of the whole thin slab at its k-points, surface states and underside included, so they aren't the material's own. Those points omit Γ, so they can overstate even the slab's gap, and serve only to compare states. Where a molecule has no bound empty level, its LUMO is a state of its box. The dipole is the whole cell's, and is positive where its positive end is on top.", "in_order": [{"state": "the surface before the step", "is": "a minimum", "bonded_neighbours_Å": {"In8": "P5 2.51, P4 2.51, P20 2.52", "P10": "In1 2.51, In2 2.51, In22 2.57"}, "bader_charges_e": {"In8": 0.87, "P10": -0.82}, "gap_eV": {"r²SCAN+rVV10": 1.96, "HSE06-D3(BJ)": 2.37}, "band_edges_from_the_vacuum_eV": {"r²SCAN+rVV10": {"highest_filled": -5.62, "lowest_empty": -3.65}, "HSE06-D3(BJ)": {"highest_filled": -5.82, "lowest_empty": -3.45}}, "dipole_e_Å": -0.02}, {"state": "the arriving gas", "is": "a molecule of GaCl₃", "lengths_Å": {"Ga73–Cl74": 2.1}, "bonded_neighbours_Å": {"Ga73": "Cl74 2.10, Cl75 2.10, Cl76 2.10", "Cl74": "Ga73 2.10"}, "bader_charges_e": {"Ga73": 1.61, "Cl74": -0.54}, "homo_lumo_gap_eV": {"r²SCAN+rVV10": 5.66, "HSE06-D3(BJ)": 6.6}}, {"state": "the path's start", "is": "a minimum", "energy_eV": -2.54, "lengths_Å": {"Ga73–P10": 2.32, "Cl74–In8": 2.69, "Ga73–Cl74": 2.26}, "bonded_neighbours_Å": {"In8": "P4 2.51, P5 2.54, P20 2.55, Cl74 2.69", "P10": "Ga73 2.32, In2 2.56, In1 2.56, In22 2.60", "Ga73": "Cl75 2.14, Cl76 2.26, Cl74 2.26, P10 2.32", "Cl74": "Ga73 2.26, In8 2.69"}, "bader_charges_e": {"In8": 1.0, "P10": -0.95, "Ga73": 1.45, "Cl74": -0.62, "sum over the atoms from the gas": -0.38}, "gap_eV": {"r²SCAN+rVV10": 1.99, "HSE06-D3(BJ)": 2.42}, "dipole_e_Å": -0.47, "other_bonds_since_the_reactants": "In7–Cl76 formed"}, {"state": "the path's end", "is": "no minimum, but the point to which the atoms were dragged", "energy_eV": -2.06, "lengths_Å": {"Ga73–P10": 2.29, "Cl74–In8": 2.49, "Ga73–Cl74": 2.86}, "other_bonds_since_the_reactants": "In7–Cl76 formed"}]}, "structures": {"about": "Positions in Å of the reacting groups and the atoms that hold them, with the vacuum along +z. The slab is periodic in its plane, so two bonded atoms may be printed a cell apart. The minima and saddles are r²SCAN+rVV10's.", "the path's start": "In1 -0.18 11.35 15.32; In2 4.34 11.35 15.32; P4 2.08 4.12 16.00; P5 6.22 4.19 16.01; In7 0.05 5.52 15.53; In8 4.11 5.52 15.53; P10 2.08 10.19 15.65; P20 4.17 7.24 13.65; In22 2.08 8.65 13.55; Ga73 2.08 8.74 17.46; Cl74 3.88 7.37 17.48; Cl75 2.08 9.77 19.34; Cl76 0.28 7.37 17.48"}, "run_times": ["relaxations with the learned potential PET-MAD and D3(BJ) (72 atoms): 19 s on 8 vCPUs (AMD EPYC).", "search for the step's paths with the learned potential PET-MAD and D3(BJ) (76 atoms): 2,475 s on 16 vCPUs (Intel Xeon).", "r²SCAN+rVV10 relaxation in our DFT code, with the learned potential PET-MAD choosing the steps, 3 runs (72 to 76 atoms): 39 to 64 s each on 16 vCPUs (AMD EPYC).", "r²SCAN+rVV10 single point in our DFT code, with a search for lower electronic states, 5 runs (72 to 76 atoms): 83 to 189 s each on 16 vCPUs (AMD EPYC, Intel Xeon).", "r²SCAN+rVV10 relaxation of a molecule in our DFT code, with the learned potential PET-MAD choosing the steps (4 atoms): 15 s on 8 vCPUs (AMD EPYC).", "r²SCAN+rVV10 single point of a molecule in our DFT code, with a search for lower electronic states (4 atoms): 17 s on 8 vCPUs (AMD EPYC).", "r²SCAN+rVV10 search for saddles and their ends in our DFT code, with the learned potential PET-MAD choosing the steps (76 atoms): 593 s on 16 vCPUs (AMD EPYC).", "rev-vdW-DF2 single point of a molecule in our DFT code, with a search for lower electronic states (4 atoms): 13 s on 8 vCPUs (AMD EPYC).", "RPBE single point of a molecule in our DFT code, with a search for lower electronic states (4 atoms): 8 s on 8 vCPUs (AMD EPYC).", "HSE06-D3(BJ) single point of a molecule in our DFT code, with a search for lower electronic states (4 atoms): 15 s on 8 vCPUs (AMD EPYC).", "ωB97M-V single point of a molecule in our DFT code, with a search for lower electronic states (4 atoms): 29 s on 8 vCPUs (AMD EPYC).", "rev-vdW-DF2 single point in our DFT code, with a search for lower electronic states, 3 runs (72 to 76 atoms): 44 to 63 s each on 16 vCPUs (AMD EPYC).", "RPBE single point in our DFT code, with a search for lower electronic states, 3 runs (72 to 76 atoms): 36 to 158 s each on 16 vCPUs (AMD EPYC, Intel Xeon).", "HSE06-D3(BJ) single point in our DFT code, with a search for lower electronic states, 3 runs (72 to 76 atoms): 19 to 27 s each on one H100.", "ωB97M-V single point in our DFT code, with a search for lower electronic states (72 atoms): 48 s on one H200.", "ωB97M-V single point in our DFT code, with a search for lower electronic states, 2 runs (76 atoms): 54 to 56 s each on one H100.", "r²SCAN+rVV10 force constants by finite differences in our DFT code (4 atoms): 50 s on 8 vCPUs (AMD EPYC).", "r²SCAN+rVV10 force constants by finite differences in our DFT code, 2 runs (72 to 76 atoms): 731 to 803 s each on 16 vCPUs (AMD EPYC, Intel Xeon).", "search for the lowest product with the learned potential PET-MAD and D3(BJ) (76 atoms): 203 s on 16 vCPUs (AMD EPYC)."]}